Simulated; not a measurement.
{"material": "amorphous Ti₀.₅Zr₀.₅O₁.₇₁N₀.₁₉ on 4H-SiC", "family": "amorphous insulators on GaN and silicon carbide", "design": {"channel": "4H-SiC", "host": "Zr", "guest": "Ti", "share": 0.5, "nitrogen": 0.1}, "what": "one cell of amorphous Ti₀.₅Zr₀.₅O₁.₇₁N₀.₁₉", "formula": "Ti17Zr17N6O59", "method": "Quenched from the melt with the learned potential PET-MAD, which also gave the vibrations, and relaxed with its cell in r²SCAN (our DFT code). The gap with vibrations is from one snapshot, so its difference from the gap at rest is noisy. A gap is at Γ. It passes over one filled level for every 20 anions, and up to as many empty ones that are spread over fewer than ten atoms. The optical permittivity is from r²SCAN in VASP.", "check_against_measurements": {"summary": "Barriers for holes were compared with 18 photoemission values from three groups, mostly of simple oxides on GaN. A change of insulator within one group's values was 0.63 eV off, against 1.03 eV for predicting no change, but among the metal oxides alone it was hardly better than predicting no change. Barriers for electrons failed the same check (1.6 eV off, no better than no change), and oxynitrides, the interface's own dipole and the other properties are unchecked.", "properties": {"barrier for holes": {"bar": "missed, with an error in a change of 0.63 eV, where 0.5 was allowed and predicting no change gives 1.03", "least_change_taken_as_resolved": "0.65 eV"}}, "failed": {"barrier for electrons": "an error in a change of 1.63 eV, against a bar of 0.50 and 1.60 for predicting no change"}}, "known_limit": "Against 12 measured cases on GaN and SiC, ten of this method's conduction edges were within about 0.8 eV, as often high as low. MgO's was about 3 eV too low, and that of an oxide of Al and Ti 1.5 eV too high. So a change in the barrier for electrons between insulators was no better than predicting none.", "caveats": ["By our own rule, a cell is partly crystallised if its cations' strongest Bragg peak is over half a perfect crystal's. Glassy ones have 0.15 to 0.4 of it, and some lie between.", "The hybrid's gaps of these glasses can miss those of real films by about 2 eV either way. Silica's is 9.9 eV against a measured 8.9 (Afanas'ev and Stesmans, 2000), and MgO's barriers on GaN are 2.3 eV for holes and 0.1 for electrons, against a measured 1.2 and 2.8 (Supardan and colleagues, 2019)."], "quench_ps": 14.7, "partly_crystallised": false, "density_g_cm3": 4.37, "optical_permittivity_zz": 4.9, "gap_ev": {"r2scan": 2.989, "hse06": 4.021, "dielectric_dependent_pbe0": 4.375, "dielectric_dependent_pbe0_with_vibrations": 4.119}, "cations": {"Ti": {"anions_around": 5.412, "median_bond_angstrom": 1.95}, "Zr": {"anions_around": 6.294, "median_bond_angstrom": 2.118}}, "largest_force_left_ev_angstrom": 0.059, "structure_from_learned_potential": {"lattice_angstrom": [[10.863, 0.0, 0.0], [0.0, 10.863, 0.0], [0.0, 0.0, 10.863]], "sites_fractional": [["Ti", 0.8792, 0.8726, 0.9551], ["O", 0.1153, 0.355, 0.6203], ["N", 0.0919, 0.0939, 0.2918], ["O", 0.0401, 0.8543, 0.3859], ["Ti", 0.3422, 0.0393, 0.5622], ["Zr", 0.5362, 0.175, 0.3325], ["Zr", 0.6723, 0.0805, 0.914], ["Zr", 0.9202, 0.12, 0.1824], ["O", 0.3665, 0.3425, 0.6177], ["O", 0.822, 0.9944, 0.827], ["O", 0.6181, 0.2517, 0.8917], ["Zr", 0.9769, 0.2827, 0.9285], ["O", 0.7432, 0.9498, 0.0436], ["O", 0.6527, 0.328, 0.604], ["O", 0.2882, 0.627, 0.7648], ["Zr", 0.4062, 0.9814, 0.1156], ["Zr", 0.5076, 0.4381, 0.5496], ["N", 0.5566, 0.5317, 0.7306], ["Ti", 0.4447, 0.6707, 0.7091], ["O", 0.888, 0.7292, 0.0333], ["O", 0.4722, 0.099, 0.4925], ["O", 0.3407, 0.1001, 0.7223], ["O", 0.2968, 0.321, 0.8482], ["O", 0.3771, 0.5952, 0.999], ["Zr", 0.9871, 0.4779, 0.6944], ["Ti", 0.0835, 0.6568, 0.3915], ["O", 0.1822, 0.3248, 0.2893], ["O", 0.1865, 0.4846, 0.0768], ["Zr", 0.2421, 0.6555, 0.1424], ["Ti", 0.2021, 0.1789, 0.1973], ["Ti", 0.2557, 0.2552, 0.6972], ["O", 0.9378, 0.2787, 0.2848], ["O", 0.0758, 0.2405, 0.0872], ["O", 0.5643, 0.0158, 0.2198], ["Ti", 0.7099, 0.635, 0.7503], ["Ti", 0.6028, 0.6954, 0.4592], ["O", 0.9687, 0.1339, 0.5155], ["Ti", 0.5064, 0.6397, 0.1006], ["O", 0.7375, 0.7709, 0.3606], ["N", 0.3708, 0.858, 0.6382], ["Ti", 0.5809, 0.4433, 0.2694], ["O", 0.6195, 0.5024, 0.1034], ["O", 0.2097, 0.155, 0.5235], ["O", 0.5954, 0.9984, 0.7517], ["O", 0.3702, 0.1417, 0.2278], ["Zr", 0.0708, 0.2837, 0.4448], ["Zr", 0.6839, 0.3755, 0.7835], ["O", 0.6579, 0.7265, 0.1155], ["O", 0.7389, 0.5395, 0.8914], ["N", 0.4494, 0.6254, 0.5293], ["O", 0.8691, 0.3603, 0.7918], ["O", 0.5004, 0.7787, 0.8318], ["Zr", 0.2535, 0.4866, 0.8975], ["O", 0.2663, 0.8929, 0.8569], ["O", 0.9878, 0.9767, 0.0522], ["Zr", 0.1584, 0.784, 0.713], ["Ti", 0.1395, 0.9264, 0.9753], ["O", 0.2337, 0.0394, 0.067], ["O", 0.0595, 0.1663, 0.8034], ["O", 0.4456, 0.5687, 0.2351], ["O", 0.4746, 0.3547, 0.3795], ["N", 0.6584, 0.5256, 0.4161], ["O", 0.2455, 0.6982, 0.3209], ["O", 0.4937, 0.0144, 0.9611], ["O", 0.0638, 0.6231, 0.219], ["O", 0.1084, 0.9458, 0.6157], ["Zr", 0.3437, 0.7713, 0.4585], ["O", 0.9169, 0.671, 0.4574], ["Ti", 0.724, 0.8958, 0.6988], ["Ti", 0.4259, 0.9264, 0.7948], ["O", 0.6428, 0.7538, 0.621], ["Ti", 0.8735, 0.8506, 0.4275], ["N", 0.8422, 0.9173, 0.5782], ["Ti", 0.1139, 0.0013, 0.4379], ["O", 0.6363, 0.2949, 0.2268], ["O", 0.1574, 0.7808, 0.0436], ["O", 0.7773, 0.7791, 0.8168], ["Zr", 0.7944, 0.5733, 0.0695], ["O", 0.0282, 0.8873, 0.8371], ["O", 0.4052, 0.7971, 0.1311], ["Zr", 0.0348, 0.4315, 0.1982], ["O", 0.8405, 0.181, 0.0148], ["O", 0.9231, 0.437, 0.0461], ["O", 0.5112, 0.8048, 0.3728], ["O", 0.1755, 0.7053, 0.5364], ["O", 0.7025, 0.1496, 0.4208], ["O", 0.0794, 0.4387, 0.8539], ["O", 0.8401, 0.9714, 0.2835], ["Ti", 0.7904, 0.2226, 0.5354], ["O", 0.0528, 0.4868, 0.404], ["O", 0.8076, 0.5505, 0.65], ["Ti", 0.838, 0.519, 0.4214], ["O", 0.2736, 0.9483, 0.4185], ["O", 0.8461, 0.5157, 0.2547], ["Zr", 0.9645, 0.0458, 0.698], ["O", 0.7999, 0.1556, 0.6828], ["O", 0.0362, 0.6496, 0.7293], ["Zr", 0.6866, 0.8804, 0.2142], ["O", 0.8883, 0.3723, 0.5114]]}, "structure_after_r2scan": {"lattice_angstrom": [[11.096, 0.107, -0.197], [0.107, 10.607, -0.161], [-0.197, -0.161, 10.961]], "sites_fractional": [["Ti", 0.8792, 0.876, 0.9534], ["O", 0.1176, 0.3557, 0.6177], ["N", 0.0936, 0.0921, 0.2993], ["O", 0.0419, 0.8488, 0.3912], ["Ti", 0.3517, 0.042, 0.5584], ["Zr", 0.5302, 0.1748, 0.3302], ["Zr", 0.6656, 0.0868, 0.9278], ["Zr", 0.92, 0.1155, 0.1845], ["O", 0.3794, 0.3521, 0.6026], ["O", 0.8228, 0.0131, 0.8355], ["O", 0.6184, 0.2614, 0.8939], ["Zr", 0.9643, 0.2685, 0.9338], ["O", 0.7494, 0.9564, 0.0469], ["O", 0.6615, 0.3262, 0.6108], ["O", 0.3079, 0.6395, 0.762], ["Zr", 0.4039, 0.9785, 0.1165], ["Zr", 0.5213, 0.4427, 0.5441], ["N", 0.5743, 0.5423, 0.7265], ["Ti", 0.4561, 0.6819, 0.7123], ["O", 0.8758, 0.7371, 0.0427], ["O", 0.4794, 0.0957, 0.4892], ["O", 0.3519, 0.1125, 0.7174], ["O", 0.2913, 0.3578, 0.8252], ["O", 0.3634, 0.5917, 0.9958], ["Zr", 0.9844, 0.4596, 0.7012], ["Ti", 0.0832, 0.6538, 0.3922], ["O", 0.1788, 0.3245, 0.2898], ["O", 0.1753, 0.4867, 0.0709], ["Zr", 0.239, 0.6507, 0.1454], ["Ti", 0.1964, 0.1727, 0.202], ["Ti", 0.2711, 0.2725, 0.6803], ["O", 0.9355, 0.2802, 0.2865], ["O", 0.0674, 0.2341, 0.0929], ["O", 0.5642, 0.0079, 0.2219], ["Ti", 0.7211, 0.6487, 0.744], ["Ti", 0.6019, 0.7063, 0.4612], ["O", 0.9785, 0.1274, 0.5216], ["Ti", 0.4957, 0.637, 0.0909], ["O", 0.7281, 0.7862, 0.3667], ["N", 0.3758, 0.8626, 0.6418], ["Ti", 0.576, 0.4435, 0.2597], ["O", 0.6181, 0.5038, 0.0986], ["O", 0.2173, 0.1572, 0.5218], ["O", 0.5913, 0.006, 0.7647], ["O", 0.3655, 0.1353, 0.2342], ["Zr", 0.067, 0.28, 0.4391], ["Zr", 0.6831, 0.3852, 0.7921], ["O", 0.6444, 0.7314, 0.11], ["O", 0.7517, 0.5473, 0.887], ["N", 0.4589, 0.6273, 0.5318], ["O", 0.8599, 0.333, 0.778], ["O", 0.4985, 0.7901, 0.842], ["Zr", 0.218, 0.514, 0.8842], ["O", 0.2647, 0.9027, 0.8547], ["O", 0.9912, 0.9771, 0.0481], ["Zr", 0.1708, 0.7803, 0.7162], ["Ti", 0.1381, 0.9218, 0.9697], ["O", 0.2304, 0.0323, 0.0722], ["O", 0.0491, 0.1432, 0.8233], ["O", 0.4422, 0.562, 0.2242], ["O", 0.4794, 0.3589, 0.3762], ["N", 0.6621, 0.528, 0.4106], ["O", 0.2456, 0.6766, 0.3282], ["O", 0.4905, 0.0241, 0.9706], ["O", 0.061, 0.6271, 0.2204], ["O", 0.1159, 0.9431, 0.6202], ["Zr", 0.3408, 0.7613, 0.4628], ["O", 0.9156, 0.6667, 0.4483], ["Ti", 0.7306, 0.9234, 0.6973], ["Ti", 0.4255, 0.9397, 0.7981], ["O", 0.6427, 0.769, 0.6248], ["Ti", 0.8761, 0.8463, 0.4307], ["N", 0.8591, 0.8876, 0.5893], ["Ti", 0.1149, 0.9989, 0.4453], ["O", 0.6113, 0.2867, 0.2083], ["O", 0.1576, 0.7682, 0.0278], ["O", 0.7732, 0.7975, 0.8199], ["Zr", 0.7887, 0.5756, 0.0696], ["O", 0.0268, 0.8743, 0.8323], ["O", 0.3935, 0.792, 0.1354], ["Zr", 0.0327, 0.4317, 0.1952], ["O", 0.8298, 0.1851, 0.0302], ["O", 0.9168, 0.4357, 0.0459], ["O", 0.4977, 0.8066, 0.383], ["O", 0.1747, 0.6992, 0.5416], ["O", 0.7061, 0.1684, 0.4068], ["O", 0.0624, 0.409, 0.8607], ["O", 0.8482, 0.9716, 0.2848], ["Ti", 0.7851, 0.2218, 0.5369], ["O", 0.0474, 0.482, 0.3988], ["O", 0.8293, 0.567, 0.6551], ["Ti", 0.8386, 0.5138, 0.4138], ["O", 0.2721, 0.9427, 0.4251], ["O", 0.8448, 0.5173, 0.2497], ["Zr", 0.9705, 0.0353, 0.6957], ["O", 0.7828, 0.1011, 0.6459], ["O", 0.0846, 0.6146, 0.7623], ["Zr", 0.6965, 0.8831, 0.2076], ["O", 0.891, 0.3691, 0.5152]]}, "run_times": ["r²SCAN and HSE06 on the channel's crystal in our DFT code (8 atoms): 8 s on 16 vCPUs (Intel Xeon).", "melt, quench and vibrations of the glass with PET-MAD, 6 runs (99 atoms): 1,446 to 2,014 s each on 4 vCPUs (AMD EPYC).", "r²SCAN relaxation of the glass in our DFT code, 6 runs (99 atoms): 172 to 672 s each on 16 vCPUs (AMD EPYC).", "levels of the glass in our DFT code, once with HSE06 and twice with dielectric-dependent PBE0, 6 runs (99 atoms): 223 to 360 s each on 16 vCPUs (AMD EPYC, Intel Xeon).", "melt and quench of the insulator on the channel with PET-MAD, 10 runs (278 atoms): 1,147 to 1,935 s each on 16 vCPUs (AMD EPYC, Intel Xeon).", "r²SCAN relaxation of the stack in our DFT code, 10 runs (374 atoms): 203 to 492 s each on 16 vCPUs (AMD EPYC)."]}